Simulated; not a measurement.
{"formula": "Sc3Rh3GeAs2", "space_group": "P-62m", "property": "orbital make-up of the electronic states", "method": {"name": "r²SCAN, with Löwdin's projections of the states", "program": "our DFT code", "known_error": "In our tests on 61 crystals, our DFT code and VASP agreed within 0.05 eV on a centre and 1 point on a share nine times in ten, but another choice of orbitals often changes a share by 10 to 60% of itself, and typically moves a centre by 0.1 eV, or by 0.3 for an early metal's d and 0.7 for a metal's p."}, "notes": ["Our DFT code projects the states on free atoms' orbitals, made orthogonal by Löwdin's method, and our own script averages over energy, so counts and shares are approximate.", "A shell's centre is the mean energy of the middle 80% of its filled states, over all its element's atoms, and its marks are the means around their 10% and 90% points. Its count includes its share of the bonds, so a formally empty shell has one too.", "Energies are from the Fermi level, and states are counted down to −12 eV, or −17 for Sc 3d, Ge 4s, Ge 4p, As 4s and As 4p. A shell may have gaps between its marks, so its centre is a mean and needn't be a level. Weight in a distant band can pull a mark far out, and the centre too.", "Densities of states are of both spins, and are converged to about 5%, except beside narrow peaks and in dips. Those at the Fermi level are averaged over about 0.1 eV, so beside a steep edge they take in its tail.", "The rest of the states lies in shells that aren't named, such as most elements' outer s, or in no orbital, as between the atoms. Most metals' empty p shells aren't projected on, so their neighbours' counts and shares take in part of that weight.", "The d shell of Sc is wide enough to take in part of the neighbours' states, so its weight in the filled states and at the Fermi level can be too high."], "values": {"filled_shells": {"Sc 3d": {"electrons_per_atom": 1.9, "centre_eV": -2.76, "lower_mark_eV": -7.2, "upper_mark_eV": -0.5}, "Rh 4d": {"electrons_per_atom": 8.3, "centre_eV": -2.96, "lower_mark_eV": -5.1, "upper_mark_eV": -1.3}, "Ge 4s": {"electrons_per_atom": 1.4, "centre_eV": -9.95, "lower_mark_eV": -10.4, "upper_mark_eV": -5.3}, "Ge 4p": {"electrons_per_atom": 3.0, "centre_eV": -4.09, "lower_mark_eV": -6.0, "upper_mark_eV": -1.1}, "As 4s": {"electrons_per_atom": 1.5, "centre_eV": -12.23, "lower_mark_eV": -12.7, "upper_mark_eV": -9.5}, "As 4p": {"electrons_per_atom": 3.9, "centre_eV": -4.32, "lower_mark_eV": -6.0, "upper_mark_eV": -1.7}}, "states_at_the_fermi_level_per_eV_per_atom": 0.55, "mean_states_per_eV_per_atom_in_ranges_from_the_fermi_level": {"−1.5 to 0 eV": 0.4, "−0.3 to 0 eV": 0.55, "0 to 0.3 eV": 0.66, "0 to 1.5 eV": 0.59}, "shares_at_the_fermi_level_percent": {"Rh 4d": 43, "Sc 3d": 36, "Ge 4p": 7, "As 4p": 6, "As 4s": 1, "Ge 4s": 1, "the rest": 6}, "states_at_the_fermi_level_per_eV_per_atom_of_its_element": {"Sc 3d": 0.6, "Rh 4d": 0.72, "Ge 4s": 0.027, "Ge 4p": 0.32, "As 4s": 0.026, "As 4p": 0.15}}, "structure": {"cell": {"a": 6.653, "c": 3.83}, "sites": [["Sc", "3f", 0.418, 0, 0], ["Rh", "3g", 0.7536, 0, 0.5], ["Ge", "1a", 0, 0, 0], ["As", "2d", "1/3", "2/3", 0.5]], "relaxed_in": "r²SCAN", "starting_structure": "a calculated one from the Open Quantum Materials Database"}, "ground_state": {"method": "r²SCAN", "program": "our DFT code", "energy_above_hull_meV_per_atom": 0, "magnetic_order": "none"}, "notes_on_the_results": {"notes": ["Within 1.5 eV of the Fermi level the density of states, per eV and atom and averaged over about 0.1 eV, is highest (1.23) at the upper end of that range. Within 1.5 eV of the Fermi level it is lowest (0.20) at −0.60 eV."]}, "run_times": {"this_property": ["Our DFT code, r²SCAN single point with density of states (9 atoms, 324 k-points, 2,448-point k-mesh for the density of states): 22 s on 16 vCPUs (AMD EPYC)."]}}